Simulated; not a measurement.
{"material": "amorphous Sb₂₉Te₆₃Se₈", "family": "selector and phase-change alloys", "design": {"base": "Te", "second": "Se", "second_percent": 8, "third": "Sb", "third_percent": 29, "fourth": null, "fourth_percent": 0}, "nominal_atomic_percent": {"Sb": 29.0, "Se": 8.0, "Te": 63.0}, "method": "One cell of this glass, which learned potentials quenched from the melt and DFT then relaxed. One cell's values scatter about the glass's. The melts were cooled under a load, which was chosen to bring six trial glasses near their measured densities. So fast a quench leaves more disorder than a real glass has, and the composition may really crystallise or unmix. VASP then calculated the cells in r²SCAN+rVV10 at one k-point, without spin. A cell counts as relaxed if no force is over 0.15 eV/Å. A learned potential proposes how the ions follow a strain or a field, and directions in which it slides are pinned. That can leave one cell's modulus a fifth too high. The moduli are Voigt's averages, an upper bound. Neighbours are counted within 0.4 Å of the sum of their covalent radii but not across four-membered rings, and their means are over the atoms. The mean bond length averages each kind of bond's median. The formation energy is from the elements' crystals and molecules, whose runs had their own cutoff and k-meshes, with no correction. The electrons' responses are plain r²SCAN's. The spectrum is of independent electrons on a finer mesh, with the empty bands raised by HSE06's shift. Tauc's line is fitted where α is 100,000 to 400,000 per cm. The index is at 1550 nm, from that spectrum alone. The index leaves out the defects' absorption, below the Tauc gap or under 0.25 eV in r²SCAN. A nearly gapless cell's index can be a fifth from the others'.", "check_against_measurements": {"summary": "Against measurements on chalcogenide films and glasses, this method's mean error, and its root-mean-square error in a change, were: density 3% low and 4% (32 cases, and 1 with no value); Young's modulus 14% low and 20% (32 cases); index 7% high and 11% (18 cases); dielectric constant κ 4% high and 24% (8 cases, and 2 with no value); Tauc gap 22% low and 29% (27 cases). Over amorphous materials of all sorts, they were 1% high and 2% for 50 bond lengths, and 1% high and 13% for 53 coordination numbers. Between like materials the Tauc gap did no better than predicting no change. There were too few cases to judge dielectric constant κ. No formation energy or thermal conductivity was compared.", "properties": {"density": {"bar": "met", "least_change_taken_as_resolved": "10%"}, "Young's modulus": {"bar": "missed, with an error in a change of 20%, against a bar of 13% and 44% for predicting no change", "least_change_taken_as_resolved": "22%"}, "refractive index": {"bar": "missed, with an error in a change of 11%, against a bar of 3.5% and 22% for predicting no change", "least_change_taken_as_resolved": "13%"}, "mean bond length": {"bar": "missed, with an error in a change of 2.7% among films, against a bar of 2% and 22% for predicting no change", "least_change_taken_as_resolved": "4%"}, "mean coordination number": {"bar": "missed, with an error in a change of 13% (15% among films), against a bar of 10% and 69% for predicting no change", "least_change_taken_as_resolved": "17%"}}, "failed": {"Tauc gap, between like materials": "an error in a change of 29%, against a bar of 9% and 24% for predicting no change"}}, "atoms_in_the_cell": {"Sb": 28, "Se": 8, "Te": 61}, "density_g_per_cm3": 5.817, "youngs_modulus_gpa": 20.342, "mean_coordination": 2.577, "mean_bond_length_angstrom": 2.859, "formation_energy_ev_per_atom": 0.013, "refractive_index": 4.65, "tauc_gap_ev": 0.588, "bulk_modulus_gpa": 16.964, "shear_modulus_gpa": 7.823, "hse06_gap_between_levels_at_gamma_ev": 0.261, "failures": ["It gave no response to a field. Its gap in r²SCAN is under 0.25 eV, which is too narrow for a finite field."], "structure_from_the_learned_potential": {"cubic_cell_side_angstrom": 14.854, "positions_angstrom": {"Sb": [[8.774, 2.982, 6.826], [1.035, 12.768, 13.56], [2.278, 7.134, 14.844], [4.729, 1.806, 4.081], [9.153, 7.173, 6.953], [14.785, 8.06, 6.861], [4.224, 6.617, 11.109], [12.766, 3.206, 13.034], [12.724, 12.149, 11.46], [9.542, 0.4, 11.573], [8.955, 1.719, 3.516], [5.383, 2.607, 11.217], [0.752, 12.89, 9.203], [10.523, 14.031, 1.318], [1.193, 14.628, 5.536], [6.265, 12.352, 11.838], [12.686, 4.753, 6.6], [1.292, 4.247, 5.304], [2.815, 11.678, 0.797], [1.617, 3.408, 12.561], [9.631, 11.094, 9.524], [13.246, 10.399, 0.527], [12.408, 8.341, 12.256], [6.167, 10.031, 7.016], [7.91, 9.079, 3.465], [6.249, 9.993, 0.135], [6.904, 5.199, 3.66], [5.164, 14.671, 7.989]], "Se": [[6.789, 7.66, 5.475], [11.582, 14.757, 13.172], [8.706, 13.014, 12.602], [13.204, 4.96, 11.204], [14.843, 3.775, 14.539], [13.819, 10.416, 5.872], [8.238, 14.284, 2.46], [11.172, 10.591, 12.964]], "Te": [[14.069, 0.341, 7.575], [13.813, 2.338, 4.786], [11.476, 10.798, 3.433], [6.717, 2.942, 1.926], [4.861, 5.96, 14.689], [11.472, 2.754, 8.326], [8.017, 5.072, 8.589], [10.678, 6.805, 1.423], [3.089, 14.009, 2.888], [9.845, 4.759, 4.84], [10.2, 5.045, 13.959], [8.165, 11.47, 5.541], [7.116, 9.704, 12.198], [13.607, 0.744, 11.673], [7.613, 8.586, 9.009], [3.976, 3.327, 14.114], [2.532, 12.532, 7.041], [12.227, 13.92, 3.692], [2.911, 12.042, 10.984], [0.656, 9.64, 2.109], [10.864, 8.07, 4.072], [13.245, 7.282, 0.128], [1.198, 1.041, 1.752], [9.719, 7.139, 12.223], [4.09, 6.06, 3.133], [0.869, 9.177, 9.4], [3.822, 14.722, 11.29], [13.106, 4.154, 2.786], [12.574, 9.988, 9.595], [2.576, 3.524, 2.493], [10.688, 4.711, 10.22], [4.937, 9.625, 2.959], [1.274, 0.803, 9.568], [2.401, 8.701, 5.44], [10.523, 14.826, 5.612], [0.354, 4.859, 7.993], [5.873, 3.649, 5.99], [6.522, 14.722, 5.498], [14.578, 6.33, 3.971], [11.967, 7.028, 8.187], [7.166, 1.419, 9.257], [3.89, 4.32, 9.523], [0.786, 11.315, 4.333], [5.193, 12.118, 4.288], [1.567, 6.392, 12.134], [7.523, 3.99, 12.481], [3.587, 8.473, 9.072], [11.149, 13.548, 9.491], [6.87, 12.334, 8.872], [9.606, 10.996, 1.386], [3.619, 9.439, 13.804], [7.667, 7.057, 1.37], [2.975, 1.751, 6.502], [10.417, 10.524, 6.877], [7.674, 1.48, 13.581], [13.918, 13.244, 0.752], [5.442, 12.729, 14.824], [10.889, 2.154, 1.5], [2.477, 0.611, 14.012], [0.173, 9.964, 13.134], [3.586, 6.212, 5.926]]}}, "structure_relaxed_by_dft": {"cubic_cell_side_angstrom": 15.001, "positions_angstrom": {"Sb": [[8.884, 2.975, 7.011], [1.018, 12.95, 13.76], [2.341, 7.177, 14.858], [4.672, 1.912, 4.025], [9.26, 7.107, 6.962], [0.159, 8.387, 6.909], [4.267, 6.575, 11.16], [12.93, 3.184, 13.196], [12.89, 12.23, 11.627], [9.757, 0.466, 11.795], [8.995, 1.662, 3.619], [5.465, 2.652, 11.262], [0.85, 13.004, 9.225], [10.673, 14.152, 1.408], [1.125, 14.677, 5.513], [6.437, 12.728, 11.868], [12.76, 4.855, 6.758], [1.198, 4.28, 5.47], [2.903, 11.8, 0.786], [1.706, 3.153, 12.845], [9.886, 11.177, 9.529], [13.485, 10.425, 0.512], [12.409, 8.409, 12.36], [6.276, 10.042, 7.032], [7.986, 9.168, 3.478], [6.208, 9.919, 14.889], [7.037, 5.214, 3.803], [5.338, 14.739, 8.104]], "Se": [[6.802, 7.759, 5.432], [11.837, 14.897, 13.373], [8.82, 13.288, 12.873], [13.286, 4.973, 11.323], [0.016, 3.748, 14.719], [14.121, 10.659, 5.956], [8.362, 14.36, 2.509], [11.277, 10.707, 13.088]], "Te": [[14.193, 0.261, 7.576], [13.852, 2.441, 4.896], [11.544, 10.81, 3.392], [6.806, 3.074, 1.969], [4.931, 6.04, 14.781], [11.41, 2.584, 8.529], [7.937, 5.151, 8.522], [10.91, 6.814, 1.367], [3.054, 14.184, 2.758], [9.986, 4.712, 4.905], [10.298, 5.187, 14.046], [8.133, 11.64, 5.516], [7.088, 10.0, 12.098], [13.834, 0.783, 11.83], [7.811, 8.634, 9.0], [4.108, 3.34, 14.347], [2.626, 12.721, 7.041], [12.318, 13.941, 3.833], [2.977, 12.267, 11.102], [0.587, 9.503, 2.245], [10.877, 8.156, 4.162], [13.419, 7.347, 14.954], [1.209, 1.151, 1.816], [9.707, 7.427, 12.533], [4.19, 6.138, 3.223], [1.139, 9.341, 9.506], [3.772, 14.942, 11.475], [13.052, 4.197, 2.873], [12.677, 10.153, 9.621], [2.583, 3.744, 2.612], [10.878, 4.354, 10.629], [5.097, 9.714, 2.863], [1.228, 0.805, 9.561], [2.536, 8.864, 5.468], [10.634, 0.012, 5.686], [0.228, 4.774, 8.182], [5.772, 3.65, 6.009], [6.394, 14.831, 5.487], [14.197, 6.358, 4.419], [11.88, 7.08, 8.289], [7.329, 1.367, 9.419], [3.917, 4.328, 9.503], [0.748, 11.502, 4.156], [5.262, 12.177, 4.235], [1.64, 6.353, 12.212], [7.54, 4.194, 12.449], [3.804, 8.728, 9.307], [11.274, 13.685, 9.7], [6.944, 12.477, 8.914], [9.655, 11.042, 1.392], [3.557, 9.537, 13.813], [7.87, 7.035, 1.563], [2.84, 1.777, 6.379], [10.502, 10.796, 6.804], [7.894, 1.772, 13.69], [14.092, 13.305, 0.817], [5.514, 12.686, 14.949], [10.954, 2.129, 1.607], [2.576, 0.629, 14.244], [0.132, 10.169, 13.158], [3.633, 6.303, 6.035]]}}, "run_times": ["melt and quench on a learned NEP in LAMMPS, and an anneal on PET-MAD-S 1.6, 6 runs (97 to 103 atoms): 1,149 to 1,503 s each on 4 vCPUs (AMD EPYC).", "r²SCAN+rVV10 relaxation in VASP, 5 runs (97 to 103 atoms): 960 to 1,348 s each on 16 vCPUs (AMD EPYC, Intel Xeon).", "a step, with no result, 3 runs: 116 to 166 s each on 16 vCPUs (AMD EPYC).", "r²SCAN+rVV10 elastic constants in VASP, 5 runs (97 to 103 atoms): 872 to 1,907 s each on 16 vCPUs (AMD EPYC, Intel Xeon).", "HSE06 levels in VASP, 3 runs (97 to 103 atoms): 183 to 356 s each on 16 vCPUs (AMD EPYC, Intel Xeon).", "r²SCAN optical spectrum in VASP, 3 runs (97 to 103 atoms): 843 to 918 s each on 16 vCPUs (AMD EPYC)."]}